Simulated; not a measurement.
{"formula": "Na3SmBr6", "space_group": "R-3", "property": "point defect", "of": {"defect": "Br vacancy"}, "method": {"name": "DD-RSH-CAM supercell at one k-point, with the atoms held where r²SCAN+rVV10 left them after a search in PBEsol, and corrected for its size", "program": "VASP 6.6.1, with our DFT code for the band gap and the permittivities, and pydefect 0.10.1 for the correction", "known_error": "Seven anion vacancies' levels were 0.2 eV from measured ones on average."}, "notes": ["Charges from +1 to −1 were calculated, in a supercell of 50 atoms whose images lie 10.8 Å apart. There, at one mean-value k-point, away from Γ, VASP relaxed seven defect structures with PBEsol, and then, with r²SCAN+rVV10, the best at each charge that the defect held. A relaxation stops, often at its first step in the second functional, once it is predicted to gain under 4 meV more in the first or 8 meV in the second, and that gain is counted. One that runs out of steps may have up to 50 meV left. The size correction (after Kumagai and Oba) uses a static permittivity of 5.7 to 7.9 by axis.", "The remaining notes are on the crystal's structure and ground state.", "Sm is calculated as trivalent, with its 4f electrons held in the core, so their moment and levels are left out. Its PAW file is pslibrary's, regenerated with an added f projector that was set by agreement with VASP.", "Sm's empty 4f level may really lie below the conduction band, and narrow the gap.", "The gap in r²SCAN+rVV10 is usually too narrow, unless a real 4f level lies inside it."], "caution": "Some of these results are doubtful; see the notes after them.", "values": {"host_band_gap_eV": 7.42, "stable_charges": [1, 0, -1], "transition_levels": [{"charges": "+1/0", "above_valence_band_eV": 5.75, "below_conduction_band_eV": 1.67}, {"charges": "0/-1", "above_valence_band_eV": 6.31, "below_conduction_band_eV": 1.12}]}, "structure": {"cell": {"a": 7.297, "c": 20.157}, "sites": [["Na", "3a", 0, 0, 0], ["Na", "6c", 0, 0, 0.3116], ["Sm", "3b", 0, 0, 0.5], ["Br", "18f", 0.0137, 0.3646, 0.252]], "relaxed_in": "r²SCAN+rVV10", "starting_structure": "a calculated one from the Open Quantum Materials Database"}, "ground_state": {"method": "r²SCAN+rVV10", "program": "our DFT code", "energy_above_hull_meV_per_atom": 38, "magnetic_order_without_4f_moments": "none"}, "notes_on_the_results": {"notes": ["VASP then ran DD-RSH-CAM on three of the defect's structures and on the perfect cell, with the atoms held. Those are the states that were stable in r²SCAN or might become so, and the hybrid hasn't tested any other charge. The valence-band top is the perfect cell's highest level, moved by r²SCAN's step from its k-point to the true top, and the gap of 7.4 eV is DD-RSH-CAM's by our DFT code. The 4f electrons of Sm are held in the core, so any band edge, level or trapping that they would bring is left out. DD-RSH-CAM's share of exact exchange falls from 100% at short range to 34% at long range, which is the inverse of the crystal's electronic permittivity, and is half way between at 0.4 Å.", "As the Fermi level rises through the gap, the defect's charge goes from +1 to 0, then −1. (+1/0) lies 5.75 eV above the valence-band top and 1.67 eV below the conduction-band bottom. (0/−1) lies 6.31 eV above the valence-band top and 1.12 eV below the conduction-band bottom.", "Counting from the valence-band top, the study from r²SCAN+rVV10's energies, in HSE06's gap of 5.6 eV, has (+1/0) at 4.33 eV; (0/−1) at 5.12 eV. That puts (+1/0) 1.26 eV and (0/−1) 0.47 eV below HSE06's conduction-band bottom.", "At a charge of +1, its nearest Sm (at first 2.85 Å away) moves about 0.45 Å outwards, and its 3 nearest Na (at first 2.88 to 3.08 Å away) move about 0.3 Å outwards. At a charge of 0, with one unpaired electron and 73% of the atoms' spin on one Sm, its nearest Sm (at first 2.85 Å away) moves about 0.15 Å inwards, and its 3 nearest Na (at first 2.88 to 3.08 Å away) move by up to 0.1 Å outwards and 0.3 Å inwards. At a charge of −1, its nearest Sm (at first 2.85 Å away) moves about 0.35 Å inwards, and its 3 nearest Na (at first 2.88 to 3.08 Å away) move by 0.1 to 0.9 Å inwards.", "In the study in r²SCAN, the last electron at a charge of −1 is bound hardly more deeply, if at all, than one that traps itself in the perfect crystal, which gains 0.51 eV with its self-interaction avoided. So it may belong or pass to the host, and that charge may not be stable.", "The remaining notes are on the crystal's structure and ground state.", "Another structure of this formula, one built by analogy with a form of Na₃GdBr₆, in space group R3, lies 13 meV per atom below the crystal."]}, "run_times": {"this_property": ["Our DFT code, r²SCAN DFPT permittivity and Born charges with their ground state (10 atoms, 50 k-points, 72-point k-mesh for the field's response in a reduced basis, 256-point k-mesh for the sum of the electric susceptibility): 1.9 min on 16 vCPUs (AMD EPYC).", "Our DFT code, RPA@r²SCAN dielectric matrix at one q-point with its ground state (10 atoms, 4 k-points, 1,292 empty bands, 150 eV screening cutoff): 29 s on 16 vCPUs (Intel Xeon).", "Our DFT code, DD-RSH-CAM single point (10 atoms, 16 k-points): 25 s on 16 vCPUs (Intel Xeon).", "Our DFT code, DD-RSH-CAM's screened stand-in single point with band energies (10 atoms, 16 k-points, bands at 4 k-points): 47 s on 16 vCPUs (Intel Xeon).", "Our DFT code, r²SCAN single point, 2 runs (10 atoms): 8 s (50 k-points) and 13 s (5×5×5 k-mesh) on 4 vCPUs (Intel Xeon).", "Our DFT code, r²SCAN single point with band energies, 4 runs (10 atoms): from 11 s (50 k-points, bands at 19 k-points) to 15 s (50 k-points, bands at 47 k-points) on 4 vCPUs (Intel Xeon), summing to 52 s.", "Our DFT code, HSE06 single point with band energies (10 atoms, 16 k-points, bands at 4 k-points): 45 s on 16 vCPUs (Intel Xeon).", "Our DFT code, r²SCAN DFPT Γ-point phonons, permittivity and Born charges with their ground state (10 atoms, 50 k-points, 72-point k-mesh for the field's response in a reduced basis, 256-point k-mesh for the sum of the electric susceptibility): 3.4 min on 16 vCPUs (Intel Xeon).", "pydefect, finite-size charge corrections, 8 runs: 2 to 3 s each on 4 vCPUs (AMD EPYC), summing to 18 s.", "Its runs, timed or not, include those on the perfect crystal, and the semilocal search for the defect's structures."]}}